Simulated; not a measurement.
{"formula": "La5Sb2Te2", "space_group": "Cmce", "property": "plasma frequency and Fermi velocity", "method": {"name": "r²SCAN+rVV10", "program": "The DFT code and BoltzTraP2 26.3.1", "known_error": "In our tests on 28 metals, its plasma frequencies missed the measured ones by 13% in the median and were mostly too high, most of all in the magnets Fe and FeSn, at 1.7 and 2.6 times the measured."}, "notes": ["BoltzTraP2 interpolated the bands from 3084 irreducible k-points. The sums over the Fermi surface are at 300 K, without spin–orbit coupling. The plasma frequency is Drude's, unscreened. All electrons are taken to have one mean free path λ, which isn't calculated. Correlations that make electrons heavier are left out.", "These are the figures of the magnetic order that is given, and can change much with that order."], "caution": "The crystal's structure or ground state is in some doubt; see the notes after the results.", "values": {"plasma_frequency_eV": 1.5, "rms_fermi_velocity_1e5_m_per_s": 2.07, "resistivity_times_mean_free_path_1e-16_ohm_m2": 49.7, "lowest_plasma_frequency_eV": 1.46, "highest_plasma_frequency_eV": 1.54, "resistivity_times_mean_free_path_along_best_axis_1e-16_ohm_m2": 45.4, "resistivity_times_mean_free_path_along_worst_axis_1e-16_ohm_m2": 52.4, "spin_polarisation_of_current_percent": -11}, "structure": {"cell": {"a": 16.21, "b": 8.492, "c": 8.536}, "sites": [["La", "4a", 0, 0, 0], ["La", "16g", 0.1343, 0.1587, 0.3427], ["Sb", "8f", 0, 0.1436, 0.6433], ["Te", "8d", 0.1988, 0, 0]], "relaxed_in": "r²SCAN+rVV10", "starting_structure": "a calculated one from the Alexandria database"}, "ground_state": {"method": "r²SCAN+rVV10", "program": "dft", "energy_above_hull_meV_per_atom": 80, "magnetic_order": "ferromagnetic", "kind_of_order_is_decided_in_this_method": false}, "notes_on_the_results": {"notes": ["The plasma frequency is 1.54 eV along c, 1.50 along a and 1.46 along b, with a root mean square of 1.50.", "The resistivity times λ is 45.4 × 10⁻¹⁶ Ω m² along c, 51.9 along a and 52.4 along b, with a harmonic mean of 49.7.", "The mean plasma frequency is 1.00 eV for the majority spin and 1.12 eV for the minority spin, which add in squares. In these sums the two spins have 0.23 and 0.43 states per eV and atom, with root-mean-square velocities of 2.35 and 1.90 × 10⁵ m/s. With one relaxation time, the current's spin polarisation is 11%, in favour of the minority spin.", "The remaining notes are on the crystal's structure and ground state.", "The magnetic order is undecided, since the lowest states are too close to rank with confidence. DFT often gives a metal weak moments that the real one lacks, so this one's may not be real."]}, "run_times": {"this_property": ["r²SCAN+rVV10 single point with band energies, 18 runs (18 atoms, 144 k-points, spin-polarised): from 86 s (bands at 36 k-points) to 6.3 min (bands at 320 k-points) on 16 vCPUs (Intel Xeon), summing to 77 min.", "BoltzTraP2, band interpolation and Boltzmann transport, 6 runs (18 atoms, 23 bands): from 5 s (36 irreducible k-points) to 77 s (3,084 irreducible k-points) on 4 vCPUs (Intel Xeon), summing to 1.9 min.", "Together these used 21 vCPU-hours."]}}